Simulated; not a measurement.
{"formula": "UO2(H3PO2)(H2PO2)2", "space_group": "P2_12_12_1", "property": "elastic stiffness", "method": {"name": "r²SCAN, from the stresses under strains of about 1% with the atoms relaxed, at 0 K", "program": "dft", "known_error": "In our tests of r²SCAN on semiconductors and insulators without moments, the bulk modulus was typically 6% from the measured one (167 crystals), and the shear modulus 4%, mostly too high (57)."}, "notes": ["The constants are the independent ones, in Voigt's notation, with x along a and y in the plane of a and b.", "The first three moduli are a polycrystal's, as Hill's means of Reuss's and Voigt's bounds, and they give the sound speeds and the Debye temperature. The hydrostatic bulk modulus is a single crystal's, in the limit of zero pressure. The minimum conductivity is Cahill's estimate of what vibrations alone would carry in the same solid fully disordered, at high temperature, and isn't the crystal's.", "An elastically stable crystal can still have unstable vibrations.", "The values leave out spin–orbit coupling.", "The remaining notes are on the crystal's structure and ground state.", "Where empty 5f levels set the gap, that in r²SCAN can be far narrower than a hybrid functional's, and we haven't tested it against measurement.", "With spin–orbit coupling a gap in r²SCAN is usually too narrow, so it needn't be nearer the real one than the gap without."], "caution": "The crystal's structure or ground state is in some doubt; see the notes after the results.", "structure": {"cell": {"a": 7.157, "b": 7.18, "c": 17.612}, "sites": [["U", "4a", 0.1936, 0.0243, 0.3772], ["H", "4a", -0.0001, 0.574, 0.3982], ["H", "4a", 0.0887, 0.9332, 0.5582], ["H", "4a", 0.1027, 0.6791, 0.7019], ["H", "4a", 0.2155, 0.2763, 0.5631], ["H", "4a", 0.2266, 0.4936, 0.2818], ["H", "4a", 0.2238, 0.8062, 0.1844], ["H", "4a", 0.2341, 0.5439, 0.4814], ["P", "4a", 0.0532, 0.616, 0.4729], ["P", "4a", 0.1394, 0.1933, 0.6279], ["P", "4a", 0.2143, 0.3539, 0.2261], ["O", "4a", 0.0327, 0.7931, 0.845], ["O", "4a", 0.0649, 0.8287, 0.4789], ["O", "4a", 0.0761, 0.0227, 0.9713], ["O", "4a", 0.1132, 0.9819, 0.6108], ["O", "4a", 0.1072, 0.4331, 0.1587], ["O", "4a", 0.1011, 0.2189, 0.4281], ["O", "4a", 0.1338, 0.1778, 0.2614], ["O", "4a", 0.22, 0.1762, 0.8294]], "relaxed_in": "r²SCAN", "starting_structure": "a calculated one from the Materials Project"}, "values": {"bulk_modulus_GPa": 16.3, "shear_modulus_GPa": 10.9, "young_modulus_GPa": 26.7, "poisson_ratio": 0.23, "elastically_stable": true, "elastic_constants_GPa": {"C11": 29.5, "C12": 5.6, "C13": 4.2, "C22": 37.1, "C23": 16.0, "C33": 32.2, "C44": 13.6, "C55": 10.5, "C66": 7.7}, "density_g_per_cm3": 3.42, "hydrostatic_bulk_modulus_GPa": 16.0, "bulk_modulus_bounds_GPa": [16.0, 16.7], "shear_modulus_bounds_GPa": [10.5, 11.2], "universal_anisotropy_index": 0.39, "bulk_over_shear_modulus": 1.5, "young_moduli_along_x_y_z_GPa": [28.5, 28.7, 25.2], "linear_compressibilities_along_x_y_z_per_TPa": [28.4, 13.8, 20.5], "longitudinal_sound_speed_km_per_s": 3.0, "transverse_sound_speed_km_per_s": 1.78, "mean_sound_speed_km_per_s": 1.97, "debye_temperature_K": 257, "minimum_lattice_thermal_conductivity_W_per_m_K": 0.7}, "ground_state": {"method": "r²SCAN", "program": "dft", "energy_above_hull_meV_per_atom": 109, "magnetic_order": "none"}, "notes_on_the_results": {"notes": ["The remaining notes are on the crystal's structure and ground state.", "The ground state's band edges weren't searched for again with spin–orbit coupling, so its gap with that may be too wide."]}, "run_times": {"this_property": ["r²SCAN relaxation in a fixed cell for the elastic constants, 7 runs (76 atoms, 24 k-points): from 84 s (6 steps) to 3.1 min (9 steps) on 16 vCPUs, summing to 14 min."]}}